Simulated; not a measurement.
{"formula": "V2W", "space_group": "P-3m1", "property": "optical response and colour of a metal", "method": {"name": "r²SCAN", "program": "dft", "known_error": "In our tests on 21 metals, its reflectance near 633 nm missed the measured one by 4 percentage points in the median, but by 19 to 28 in copper, TiN and AuAl₂, and in an earlier test by 38 in VN."}, "notes": ["The spectrum is that of independent particles, without local fields or spin–orbit coupling. The free electrons' damping isn't calculated, but taken as 0.1 eV. The transitions between bands are smeared by 0.1 eV, and their lifetimes, which would smooth peaks and dips, are left out.", "A reflectance is a flat surface's at normal incidence, and the colour is that of its mirror reflection in daylight. They and ε are means over polarisations. The film is free-standing and has that mean ε, and the sunlight is AM1.5G. The sphere is far smaller than the wavelength, and a value for a range is a mean over photon energy.", "These are the figures of the magnetic order that is given, and can change much with that order. The plasma energy and colour can be far off if the moments are false.", "The lowest plasmon is taken as the first energy at which ε₁ rises through zero with an ε₂ under 2, or under 5 if that zero is sharp. The strongest peak of energy loss can lie far higher. Over 8 eV ε₁ often grazes zero, so the plasmon can be many eV wide, and another zero could have counted. Its energy hasn't been tested against measurement."], "caution": "The crystal's structure or ground state is in some doubt; see the notes after the results.", "structure": {"cell": {"a": 4.269, "c": 2.689}, "sites": [["V", "2d", "1/3", "2/3", 0.3256], ["W", "1a", 0, 0, 0]], "relaxed_in": "r²SCAN", "starting_structure": "a calculated one from the Alexandria database"}, "values": {"unscreened_plasma_energy_of_free_electrons_eV": 6.18, "polarisation_of_plasmon_and_onset": "none, as they are those of the mean ε", "lowest_plasmon_eV": 10.96, "interband_onset_eV": null, "reflectance_percent": {"450 nm": 55, "550 nm": 56, "633 nm": 56, "650 nm": 56}, "permittivity_at_633_nm": {"ε1": 2.2, "ε2": 25}, "interband_ε2": {"0.5 eV": 96, "0.75 eV": 46, "1 eV": 28, "1.25 eV": 23, "1.5 eV": 23, "2 eV": 24, "3 eV": 19, "5 eV": 16}, "colour_CIELAB": {"L*": 80, "a*": 0, "b*": 1, "C*": 1}, "sunlight_absorbed_by_an_opaque_piece_percent": 36, "daylight_through_a_10_nm_film_percent": 18, "width_of_hyperbolic_range_eV": 0.0, "absorption_of_a_small_sphere_in_water_um2_per_um3": {"400 to 700 nm": 11, "700 to 1350 nm": 4.9}, "mean_interband_ε2_from_800_to_2500_nm": 37}, "ground_state": {"method": "r²SCAN", "program": "dft", "energy_above_hull_meV_per_atom": 0, "magnetic_order": "ferromagnetic", "kind_of_order_is_decided_in_this_method": false}, "notes_on_the_results": {"notes": ["The mean ε₁ first rises through zero at 1.77 eV, but with an ε₂ of 24 that is too damped to count as a plasmon. The lowest zero that is sharp, or has little loss, is the plasmon at 10.96 eV.", "Up to 8 eV, the mean ε₂ of the transitions between bands has a local peak of 26 at 4.2 eV. It is already over 1 at 0.3 eV, the lowest energy that is looked at, so no onset is given. A clear window, in which it stays under 1 just above the plasmon, is looked for only where the plasmon lies under 5 eV.", "The absorption of a small sphere of it in water has no strong, clear peak between 0.5 and 5 eV. The sphere's plasmon needs ε₁ near −3.5 and a small ε₂.", "From 2.64 eV to 2.97 eV, ε₁ is negative for one polarisation and positive for another, and that is the widest of several such stretches. But to count as hyperbolic it has to be larger in size than ε₂ in both, and no such range is 0.05 eV wide. Within that stretch it comes nearest at 2.80 eV, where ε is −1.2 + 21i across c and 1.8 + 21i along c.", "The remaining notes are on the crystal's structure and ground state.", "Learned potentials relaxed some other structures of this formula and put them higher, and DFT didn't calculate them, so one may still be lower.", "The magnetic order is undecided, since the lowest states are too close to rank with confidence. DFT often gives a metal weak moments that the real one lacks, so this one's may not be real."]}, "run_times": {"this_property": ["r²SCAN single point with independent-particle optics (3 atoms, 6,075 k-points, 29 empty bands, spin-polarised): 14 min on 4 vCPUs (AMD EPYC)."]}}